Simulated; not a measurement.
{"formula": "RhPd3Pt2", "space_group": "P4/mmm", "property": "magnetic moments under pressure", "method": {"name": "r²SCAN, from cells of slightly less and more volume with the shape and atoms relaxed, at 0 K", "program": "dft", "known_error": "In our tests of r²SCAN on three strongly magnetic metals, the net moment's fall with pressure was within 12% of the measured one in two of them, but three times too small in YFe₂, and in 29 crystals whose d ln m/d ln V was 1 or more, another meta-GGA found no magnetic order in half, and typically differed by a factor of two in the rest."}, "notes": ["The values leave out spin–orbit coupling.", "The remaining notes are on the crystal's structure and ground state.", "The magnetic orders were compared without spin–orbit coupling, which is strong on Rh, and can change which is lowest.", "r²SCAN can give a metal moments that are too large, or that the real one lacks, and can choose the wrong order."], "structure": {"cell": {"a": 2.745, "c": 11.883}, "sites": [["Rh", "1a", 0, 0, 0], ["Pd", "1d", 0.5, 0.5, 0.5], ["Pd", "2h", 0.5, 0.5, 0.162], ["Pt", "2g", 0, 0, 0.332]], "relaxed_in": "r²SCAN", "starting_structure": "a calculated one from the Alexandria database"}, "values": {"log_moment_slope_with_log_volume": null, "hydrostatic_bulk_modulus_GPa": null}, "ground_state": {"method": "r²SCAN", "program": "dft", "energy_above_hull_meV_per_atom": 39, "magnetic_order": "ferromagnetic"}, "notes_on_the_results": {"notes": ["The moments end in another state, even with no strain, so the numbers that follow may be far off, and don't count as results. With 2% less and more volume (steps of 0.02 in ln V), and the shape and atoms relaxed, in the same magnetic order, the pressure changes by +4.27 and −3.85 GPa, which is a bulk modulus of 203 GPa. Each 1% of volume changes a by 0.24% and c by 0.52%. The integral of the spin density's size, which is 0.43 μB per atom, changes by −26.79% when squeezed and by +21.98% when stretched, so d ln m/d ln V is 12.19. The net moment changes by −0.668 and +0.518 μB per formula unit."]}, "run_times": {"this_property": ["r²SCAN relaxation in a fixed cell, 7 runs (6 atoms, 972 k-points, spin-polarised): from 11 s (1 step) to 51 s (3 steps) on 16 vCPUs (Intel Xeon), summing to 3.5 min."]}}